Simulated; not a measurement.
{"formula": "AgMoO2(PO4)", "space_group": "P2_1/c", "property": "point defect", "of": {"defect": "interstitial Mo"}, "method": {"name": "r²SCAN supercell at one k-point, searched from several starting structures in PBEsol, corrected for its size, and set against HSE06's band edges", "program": "VASP 6.6.1, with our DFT code for the band edges and the permittivity, and pydefect 0.10.1 for the correction"}, "notes": ["Charges from +6 to 0 were calculated, in a supercell of 144 atoms whose images lie 12.7 Å apart. There, at one mean-value k-point, away from Γ, VASP relaxed 25 defect structures with PBEsol, and then, with r²SCAN, the best at each charge that the defect held. A relaxation stops, often at its first step in the second functional, once it is predicted to gain under 4 meV more in the first or 8 meV in the second, and that gain is counted. One that runs out of steps may have up to 50 meV left. The size correction (after Kumagai and Oba) uses a static permittivity of 12.9 to 18.3 by axis.", "Each charge's spin was chosen at a k-point that splits degenerate levels, and in PBEsol unless another came close there, so a higher one may be the true one. Only its likeliest places were calculated, so a lower one may have been missed. Only the nearest neighbours are listed, so longer bonds may be left out.", "The remaining notes are on the crystal's structure and ground state.", "r²SCAN puts Cu's and Ag's filled d levels too high, so such a compound's gap is typically 0.8 to 1.5 eV too narrow, and can close."], "caution": "Some of these results are doubtful; see the notes after them.", "values": {"stable_charges": null, "transition_levels": null, "formation_energy_with_fermi_level_at_valence_band_top_eV": null, "formation_energy_with_fermi_level_in_mid_gap_eV": null}, "structure": {"cell": {"a": 6.346, "b": 11.924, "c": 13.408, "beta": 115.66}, "sites": [["Ag", "4e", 0.0829, 0.213, 0.1255], ["Ag", "4e", 0.3725, 0.7019, 0.8587], ["Mo", "4e", 0.1438, 0.1014, 0.8851], ["Mo", "4e", 0.3759, 0.6019, 0.1311], ["P", "4e", 0.1897, 0.1129, 0.4356], ["P", "4e", 0.3663, 0.5414, 0.6233], ["O", "4e", 0.0373, 0.1644, 0.7556], ["O", "4e", 0.0626, 0.5683, 0.1208], ["O", "4e", 0.1072, 0.9613, 0.8581], ["O", "4e", 0.1492, 0.6164, 0.5959], ["O", "4e", 0.1957, 0.2374, 0.4656], ["O", "4e", 0.2741, 0.6752, 0.0078], ["O", "4e", 0.2918, 0.0704, 0.0624], ["O", "4e", 0.2955, 0.096, 0.3526], ["O", "4e", 0.3342, 0.0509, 0.5429], ["O", "4e", 0.444, 0.7037, 0.2316], ["O", "4e", 0.4765, 0.1083, 0.9174], ["O", "4e", 0.4961, 0.5248, 0.7476]], "relaxed_in": "r²SCAN", "starting_structure": "a calculated one from the Materials Project"}, "ground_state": {"method": "r²SCAN", "program": "our DFT code", "energy_above_hull_meV_per_atom": 0, "magnetic_order": "none"}, "notes_on_the_results": {"notes": ["The band edges are HSE06's, by our DFT code, 3.4 eV apart. Aligned by the mean electrostatic potential, HSE06's valence-band top lies 0.84 eV below r²SCAN's, and its conduction-band bottom 0.37 eV above r²SCAN's, whose gap is 2.15 eV with the supercell's settings. Unless it is said below, a deep level stays put while those edges move, so its depth changes by that edge's shift.", "The defect's levels aren't settled, since at a charge of +6 the whole cell rearranged. Started from the same rearrangement, the perfect supercell gains nothing that matters in PBEsol, so the rearrangement is the defect's own, and reaches too far for this cell.", "The study goes on without counting those runs of the defect, so none of the numbers below is settled. That leaves no calculated state at a charge of +6, though one there may be stable. It may lie far lower, so any formation energy below may be far too high, and any charge beyond those that were calculated is a guess. As the Fermi level rises through the gap, the defect's charge goes from +5 to +3, then +2, then +1, then 0. (+5/+3) lies 1.46 eV above the valence-band top and 1.90 eV below the conduction-band bottom. It takes more than one electron at once (negative U), and there the charge +4 lies 0.29 eV higher. (+3/+2) lies 1.79 eV above the valence-band top and 1.57 eV below the conduction-band bottom. (+2/+1) lies 1.95 eV above the valence-band top and 1.41 eV below the conduction-band bottom. (+1/0) lies 3.09 eV above the valence-band top and 0.27 eV below the conduction-band bottom.", "At a charge of +3, with three unpaired electrons and 50% of the atoms' spin on one Mo, it has 3 O at 1.84 to 1.90 Å, and one Ag atom has moved 1.7 Å away from it. At a charge of +5, with one unpaired electron and 76% of the atoms' spin on one Mo, it has 3 O at 1.75 to 1.88 Å, and one Ag atom has moved 1.6 Å away from it. At a charge of +2, with four unpaired electrons and 77% of the atoms' spin on four Mo, it has 3 O at 1.81 to 1.85 Å, and 2 Ag atoms have moved 1.1 to 1.4 Å away from it. At a charge of +1, with three unpaired electrons and 80% of the atoms' spin on four Mo, it has 3 O at 1.78 to 1.83 Å, and one Ag atom has moved 1.5 Å away from it. At a charge of 0, it has 3 O at 1.82 to 1.87 Å, and one Ag atom has moved 1.4 Å away from it.", "Formation energy, not settled: 3.35 eV with the Fermi level in mid-gap (−4.59 eV at the valence-band top and 5.14 eV at the conduction-band bottom), under the conditions of growth that favour the defect most, with a chemical potential, counted from the element at 0 K, of −3.83 eV for Mo, in equilibrium with elemental Ag, solid Mo₂O₂(PO₄)(P₂O₇) from Alexandria and solid Mo₃O₆(P₂O₇) (structure by analogy). Under the conditions that favour it least, it costs 1.55 eV more. Where the energy is below zero, the defect would form until it had moved the Fermi level.", "At a charge of +4 the defect can capture a hole from the valence-band top, which frees 1.75 eV. Its luminescence isn't settled, since its levels aren't, so these numbers are only for information. The atoms then move, by 13.8 amu^½ Å in mass-weighted distance, and give 1.69 eV to phonons, so the emission peaks at 0.06 eV. Of that relaxation, 0.59 eV is the correction for the cell's size, mostly for the ions' polarisation beyond it. The motion and its forces are only those within the cell. By the forces that set off that motion, the phonons' mean energy is 41 meV, and so the Huang–Rhys factor is 41. That makes the band 0.62 eV wide at half its height in the cold, and 0.76 eV at 300 K. The two states' parabolas cross 0.00 eV up, which is the classical barrier to capture without light. Any error in HSE06's gap passes into these energies. This capture is at the level (+5/+4), 1.75 eV above the valence-band top and 1.61 eV below the conduction-band bottom. That isn't among the levels above, since the state at a charge of +4 misses being stable by 0.29 eV where it comes nearest. In that state, with two unpaired electrons and 61% of the atoms' spin on one Mo, it has 3 O at 1.80 to 1.94 Å, and one Ag atom has moved 1.7 Å away from it.", "At a charge of +6, +4 and +2 at least one starting structure didn't settle, or rearranged the whole cell, and is left out. Where Mo has a partly filled d or f shell, its levels are less sure, since r²SCAN misplaces such a shell. The spin isn't settled, since with two unpaired electrons the charge of +2 lies only about 0.06 eV higher than with four; and with one unpaired electron the charge of +1 lies only about 0.01 eV higher than with three. No run was made at a negative charge, since the search stops where PBEsol shows no level of the defect's own for more electrons, so such a state isn't ruled out. At a charge of +5 the correction for the cell's size is 2.6 eV. It takes the charge as a point, and hasn't been tested here at so high a charge, so what rests on that state is less sure than usual.", "These further numbers aren't settled. A state at a charge of +6 isn't counted, since the whole cell rearranged. If it is counted, then by r²SCAN's own states, at +6, +5, +4, +3, +2, +1 and 0, (+6/+3) lies 1.61 eV above the valence-band top."], "on_the_method": {"known_error": "This sort of defect wasn't checked systematically, but donors' levels deeper than 0.1 eV were 0.4 eV from measured ones on average, and anion vacancies' 0.6 eV; formation energies were 0.5 eV off for Schottky and Frenkel pairs, nearly all in halides, and a like calculation of neutral oxygen vacancies was 0.8 eV off."}}, "run_times": {"this_property": ["Our DFT code, r²SCAN single point (72 atoms, 12 k-points): 20 s on 16 vCPUs (Intel Xeon).", "Our DFT code, HSE06 single point with band energies (72 atoms, 6 k-points, bands at 1 k-point): 4.4 min on 32 vCPUs (Intel Xeon).", "Our DFT code, r²SCAN single point with band energies (72 atoms, 24 k-points, bands at 4 k-points): 16 s on 16 vCPUs (AMD EPYC).", "Our DFT code, r²SCAN DFPT Γ-point phonons, permittivity and Born charges with their ground state (72 atoms, 20 k-points, further k-points of its own for the field's response): 19 min on 16 vCPUs (Intel Xeon).", "pydefect, finite-size charge corrections, 33 runs: 2 to 3 s each on 4 vCPUs (AMD EPYC), summing to 70 s.", "Its runs, timed or not, include those on the perfect crystal, and any on an element, but not those behind its hull of competing phases."]}}